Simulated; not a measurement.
{"material": "amorphous Al₀.₇Ti₀.₃O₁.₄₁N₀.₁₆ on GaN", "family": "amorphous insulators on GaN and silicon carbide", "design": {"channel": "GaN", "host": "Al", "guest": "Ti", "share": 0.3, "nitrogen": 0.1}, "what": "one periodic stack of amorphous Al₀.₇Ti₀.₃O₁.₄₁N₀.₁₆ and GaN(0001), with two interfaces", "formula": "Al35Ga120Ti15H18N129O78", "method": "Quenched from the melt with the learned potential PET-MAD, and partly relaxed in r²SCAN with the channel's inner planes held. The barriers use this stack's line-up, HSE06 edges for the channel, and dielectric-dependent PBE0 edges for the vibrating glass. The channel is two mirrored halves, whose backs are capped with hydrogen and face each other across a gap.", "check_against_measurements": {"summary": "Barriers for holes were compared with 18 photoemission values from three groups, mostly of simple oxides on GaN. A change of insulator within one group's values was 0.63 eV off, against 1.03 eV for predicting no change, but among the metal oxides alone it was hardly better than predicting no change. Barriers for electrons failed the same check (1.6 eV off, no better than no change), and oxynitrides, the interface's own dipole and the other properties are unchecked.", "properties": {"barrier for holes": {"bar": "missed, with an error in a change of 0.63 eV, where 0.5 was allowed and predicting no change gives 1.03", "least_change_taken_as_resolved": "0.65 eV"}}, "failed": {"barrier for electrons": "an error in a change of 1.63 eV, against a bar of 0.50 and 1.60 for predicting no change"}}, "known_limit": "Against 12 measured cases on GaN and SiC, ten of this method's conduction edges were within about 0.8 eV, as often high as low. MgO's was about 3 eV too low, and that of an oxide of Al and Ti 1.5 eV too high. So a change in the barrier for electrons between insulators was no better than predicting none.", "caveats": ["By our own rule, a cell is partly crystallised if its cations' strongest Bragg peak is over half a perfect crystal's. Glassy ones have 0.15 to 0.4 of it, and some lie between.", "The hybrid's gaps of these glasses can miss those of real films by about 2 eV either way. Silica's is 9.9 eV against a measured 8.9 (Afanas'ev and Stesmans, 2000), and MgO's barriers on GaN are 2.3 eV for holes and 0.1 for electrons, against a measured 1.2 and 2.8 (Supardan and colleagues, 2019)."], "why_null": "On GaN, this method put the conduction edge about 3 eV too low for MgO, and 1.5 eV too high for an oxide of Al and Ti, so it gives no barrier for electrons for insulators like those.", "against_photoemission": "This very pair wasn't compared. In the check's Al₀.₆₄Ti₀.₃₆O₁.₆₈ on GaN, the insulator's conduction edge over the channel's valence edge is 1.55 eV above one group's measured value, and the barrier for holes is 0.66 eV above one group's measured value. Nitrogen moves the valence edge, and this design may miss by another amount.", "quench_ps": 13.8, "partly_crystallised": false, "strongest_bragg_peak_of_the_cations": 0.176, "barriers_ev": {"electrons": null, "holes": 0.737}, "r2scan_gap_at_one_k_point_ev": 1.053, "largest_force_left_ev_angstrom": 0.034, "structure_from_learned_potential": {"lattice_angstrom": [[9.567, 5.524, 0.0], [-9.567, 5.524, 0.0], [0.0, 0.0, 45.914]], "sites_fractional": [["Ga", 0.0043, 0.5025, 0.6113], ["Ga", 0.1617, 0.8312, 0.6131], ["Ga", 0.0095, 0.0039, 0.6124], ["Ga", 0.1669, 0.3335, 0.6092], ["Ga", 0.3317, 0.6659, 0.6096], ["Ga", 0.3426, 0.1744, 0.6113], ["Ga", 0.5006, 0.504, 0.6075], ["Ga", 0.6681, 0.8397, 0.6117], ["Ga", 0.4918, 0.9935, 0.6144], ["Ga", 0.6734, 0.3425, 0.6133], ["Ga", 0.8341, 0.6767, 0.6107], ["Ga", 0.8383, 0.1703, 0.6107], ["N", 0.1675, 0.6679, 0.5964], ["N", 0.3332, 0.0016, 0.5989], ["N", 0.1731, 0.1694, 0.5967], ["N", 0.3324, 0.501, 0.5955], ["N", 0.5003, 0.8354, 0.5975], ["N", 0.5077, 0.3388, 0.5967], ["N", 0.6672, 0.6736, 0.5964], ["N", 0.8386, 0.0014, 0.5983], ["N", 0.6638, 0.166, 0.6006], ["N", 0.8372, 0.508, 0.5981], ["N", 0.0018, 0.8374, 0.5965], ["N", 0.0014, 0.3353, 0.5958], ["Ga", 0.1662, 0.6668, 0.5546], ["Ga", 0.3331, 0.9996, 0.5556], ["Ga", 0.1673, 0.1664, 0.5545], ["Ga", 0.3326, 0.5002, 0.5536], ["Ga", 0.5002, 0.8339, 0.5548], ["Ga", 0.5011, 0.3334, 0.5544], ["Ga", 0.6676, 0.6683, 0.5541], ["Ga", 0.8346, 0.9998, 0.5552], ["Ga", 0.6655, 0.1663, 0.556], ["Ga", 0.8339, 0.5012, 0.5552], ["Ga", 0.0008, 0.8341, 0.5547], ["Ga", 0.0003, 0.334, 0.5541], ["N", 0.0, 0.5, 0.5406], ["N", 0.1667, 0.8333, 0.5406], ["N", 0.0, 0.0, 0.5406], ["N", 0.1667, 0.3333, 0.5406], ["N", 0.3333, 0.6667, 0.5406], ["N", 0.3333, 0.1667, 0.5406], ["N", 0.5, 0.5, 0.5406], ["N", 0.6667, 0.8333, 0.5406], ["N", 0.5, 0.0, 0.5406], ["N", 0.6667, 0.3333, 0.5406], ["N", 0.8333, 0.6667, 0.5406], ["N", 0.8333, 0.1667, 0.5406], ["Ga", 0.0, 0.5, 0.498], ["Ga", 0.1667, 0.8333, 0.498], ["Ga", 0.0, 0.0, 0.498], ["Ga", 0.1667, 0.3333, 0.498], ["Ga", 0.3333, 0.6667, 0.498], ["Ga", 0.3333, 0.1667, 0.498], ["Ga", 0.5, 0.5, 0.498], ["Ga", 0.6667, 0.8333, 0.498], ["Ga", 0.5, 0.0, 0.498], ["Ga", 0.6667, 0.3333, 0.498], ["Ga", 0.8333, 0.6667, 0.498], ["Ga", 0.8333, 0.1667, 0.498], ["N", 0.1667, 0.6667, 0.484], ["N", 0.3333, 1.0, 0.484], ["N", 0.1667, 0.1667, 0.484], ["N", 0.3333, 0.5, 0.484], ["N", 0.5, 0.8333, 0.484], ["N", 0.5, 0.3333, 0.484], ["N", 0.6667, 0.6667, 0.484], ["N", 0.8333, 1.0, 0.484], ["N", 0.6667, 0.1667, 0.484], ["N", 0.8333, 0.5, 0.484], ["N", 0.0, 0.8333, 0.484], ["N", 1.0, 0.3333, 0.484], ["Ga", 0.1667, 0.6667, 0.4414], ["Ga", 0.3333, 1.0, 0.4414], ["Ga", 0.1667, 0.1667, 0.4414], ["Ga", 0.3333, 0.5, 0.4414], ["Ga", 0.5, 0.8333, 0.4414], ["Ga", 0.5, 0.3333, 0.4414], ["Ga", 0.6667, 0.6667, 0.4414], ["Ga", 0.8333, 1.0, 0.4414], ["Ga", 0.6667, 0.1667, 0.4414], ["Ga", 0.8333, 0.5, 0.4414], ["Ga", 0.0, 0.8333, 0.4414], ["Ga", 1.0, 0.3333, 0.4414], ["N", 0.0, 0.5, 0.4275], ["N", 0.1667, 0.8333, 0.4275], ["N", 0.0, 0.0, 0.4275], ["N", 0.1667, 0.3333, 0.4275], ["N", 0.3333, 0.6667, 0.4275], ["N", 0.3333, 0.1667, 0.4275], ["N", 0.5, 0.5, 0.4275], ["N", 0.6667, 0.8333, 0.4275], ["N", 0.5, 0.0, 0.4275], ["N", 0.6667, 0.3333, 0.4275], ["N", 0.8333, 0.6667, 0.4275], ["N", 0.8333, 0.1667, 0.4275], ["Ga", 0.0, 0.5, 0.3848], ["Ga", 0.1667, 0.8333, 0.3848], ["Ga", 0.0, 0.0, 0.3848], ["Ga", 0.1667, 0.3333, 0.3848], ["Ga", 0.3333, 0.6667, 0.3848], ["Ga", 0.3333, 0.1667, 0.3848], ["Ga", 0.5, 0.5, 0.3848], ["Ga", 0.6667, 0.8333, 0.3848], ["Ga", 0.5, 0.0, 0.3848], ["Ga", 0.6667, 0.3333, 0.3848], ["Ga", 0.8333, 0.6667, 0.3848], ["Ga", 0.8333, 0.1667, 0.3848], ["N", 0.1667, 0.6667, 0.3709], ["N", 0.3333, 1.0, 0.3709], ["N", 0.1667, 0.1667, 0.3709], ["N", 0.3333, 0.5, 0.3709], ["N", 0.5, 0.8333, 0.3709], ["N", 0.5, 0.3333, 0.3709], ["N", 0.6667, 0.6667, 0.3709], ["N", 0.8333, 1.0, 0.3709], ["N", 0.6667, 0.1667, 0.3709], ["N", 0.8333, 0.5, 0.3709], ["N", 0.0, 0.8333, 0.3709], ["N", 1.0, 0.3333, 0.3709], ["H", 0.3333, 1.0, 0.3487], ["H", 0.1667, 0.1667, 0.3487], ["H", 0.3333, 0.5, 0.3487], ["H", 0.5, 0.8333, 0.3487], ["H", 0.6667, 0.6667, 0.3487], ["H", 0.6667, 0.1667, 0.3487], ["H", 0.8333, 0.5, 0.3487], ["H", 0.0, 0.8333, 0.3487], ["H", 1.0, 0.3333, 0.3487], ["Ga", 0.0021, 0.498, 0.9997], ["Ga", 0.1636, 0.8286, 0.0022], ["Ga", 0.0023, 0.0019, 0.0004], ["Ga", 0.1777, 0.3358, 0.001], ["Ga", 0.3413, 0.6688, 0.9978], ["Ga", 0.3305, 0.1613, 0.9995], ["Ga", 0.5087, 0.5023, 0.0032], ["Ga", 0.6718, 0.8369, 1.0], ["Ga", 0.4953, 0.9934, 0.9997], ["Ga", 0.6672, 0.3304, 0.9987], ["Ga", 0.838, 0.668, 1.0], ["Ga", 0.8358, 0.1686, 0.0025], ["N", 0.1715, 0.6636, 0.0131], ["N", 0.3319, 0.9976, 0.0146], ["N", 0.1684, 0.1665, 0.0143], ["N", 0.3397, 0.5038, 0.0142], ["N", 0.5035, 0.8325, 0.0136], ["N", 0.499, 0.3281, 0.0135], ["N", 0.6729, 0.6722, 0.0147], ["N", 0.8372, 0.0023, 0.0147], ["N", 0.6638, 0.1627, 0.0129], ["N", 0.8345, 0.4946, 0.0143], ["N", 0.0013, 0.8368, 0.0147], ["N", 0.008, 0.3348, 0.0135], ["Ga", 0.1677, 0.6658, 0.0562], ["Ga", 0.3334, 0.0001, 0.0568], ["Ga", 0.167, 0.1664, 0.0568], ["Ga", 0.3341, 0.5013, 0.0567], ["Ga", 0.5003, 0.8329, 0.0563], ["Ga", 0.4998, 0.3318, 0.0564], ["Ga", 0.6684, 0.6683, 0.0569], ["Ga", 0.8339, 0.9997, 0.057], ["Ga", 0.6655, 0.1663, 0.0563], ["Ga", 0.8333, 0.499, 0.0564], ["Ga", 0.9997, 0.8338, 0.0569], ["Ga", 0.0016, 0.3343, 0.0566], ["N", 0.0, 0.5, 0.0705], ["N", 0.1667, 0.8333, 0.0705], ["N", 0.0, 0.0, 0.0705], ["N", 0.1667, 0.3333, 0.0705], ["N", 0.3333, 0.6667, 0.0705], ["N", 0.3333, 0.1667, 0.0705], ["N", 0.5, 0.5, 0.0705], ["N", 0.6667, 0.8333, 0.0705], ["N", 0.5, 0.0, 0.0705], ["N", 0.6667, 0.3333, 0.0705], ["N", 0.8333, 0.6667, 0.0705], ["N", 0.8333, 0.1667, 0.0705], ["Ga", 0.0, 0.5, 0.1131], ["Ga", 0.1667, 0.8333, 0.1131], ["Ga", 0.0, 0.0, 0.1131], ["Ga", 0.1667, 0.3333, 0.1131], ["Ga", 0.3333, 0.6667, 0.1131], ["Ga", 0.3333, 0.1667, 0.1131], ["Ga", 0.5, 0.5, 0.1131], ["Ga", 0.6667, 0.8333, 0.1131], ["Ga", 0.5, 0.0, 0.1131], ["Ga", 0.6667, 0.3333, 0.1131], ["Ga", 0.8333, 0.6667, 0.1131], ["Ga", 0.8333, 0.1667, 0.1131], ["N", 0.1667, 0.6667, 0.1271], ["N", 0.3333, 1.0, 0.1271], ["N", 0.1667, 0.1667, 0.1271], ["N", 0.3333, 0.5, 0.1271], ["N", 0.5, 0.8333, 0.1271], ["N", 0.5, 0.3333, 0.1271], ["N", 0.6667, 0.6667, 0.1271], ["N", 0.8333, 1.0, 0.1271], ["N", 0.6667, 0.1667, 0.1271], ["N", 0.8333, 0.5, 0.1271], ["N", 0.0, 0.8333, 0.1271], ["N", 1.0, 0.3333, 0.1271], ["Ga", 0.1667, 0.6667, 0.1697], ["Ga", 0.3333, 1.0, 0.1697], ["Ga", 0.1667, 0.1667, 0.1697], ["Ga", 0.3333, 0.5, 0.1697], ["Ga", 0.5, 0.8333, 0.1697], ["Ga", 0.5, 0.3333, 0.1697], ["Ga", 0.6667, 0.6667, 0.1697], ["Ga", 0.8333, 1.0, 0.1697], ["Ga", 0.6667, 0.1667, 0.1697], ["Ga", 0.8333, 0.5, 0.1697], ["Ga", 0.0, 0.8333, 0.1697], ["Ga", 1.0, 0.3333, 0.1697], ["N", 0.0, 0.5, 0.1836], ["N", 0.1667, 0.8333, 0.1836], ["N", 0.0, 0.0, 0.1836], ["N", 0.1667, 0.3333, 0.1836], ["N", 0.3333, 0.6667, 0.1836], ["N", 0.3333, 0.1667, 0.1836], ["N", 0.5, 0.5, 0.1836], ["N", 0.6667, 0.8333, 0.1836], ["N", 0.5, 0.0, 0.1836], ["N", 0.6667, 0.3333, 0.1836], ["N", 0.8333, 0.6667, 0.1836], ["N", 0.8333, 0.1667, 0.1836], ["Ga", 0.0, 0.5, 0.2263], ["Ga", 0.1667, 0.8333, 0.2263], ["Ga", 0.0, 0.0, 0.2263], ["Ga", 0.1667, 0.3333, 0.2263], ["Ga", 0.3333, 0.6667, 0.2263], ["Ga", 0.3333, 0.1667, 0.2263], ["Ga", 0.5, 0.5, 0.2263], ["Ga", 0.6667, 0.8333, 0.2263], ["Ga", 0.5, 0.0, 0.2263], ["Ga", 0.6667, 0.3333, 0.2263], ["Ga", 0.8333, 0.6667, 0.2263], ["Ga", 0.8333, 0.1667, 0.2263], ["N", 0.1667, 0.6667, 0.2402], ["N", 0.3333, 1.0, 0.2402], ["N", 0.1667, 0.1667, 0.2402], ["N", 0.3333, 0.5, 0.2402], ["N", 0.5, 0.8333, 0.2402], ["N", 0.5, 0.3333, 0.2402], ["N", 0.6667, 0.6667, 0.2402], ["N", 0.8333, 1.0, 0.2402], ["N", 0.6667, 0.1667, 0.2402], ["N", 0.8333, 0.5, 0.2402], ["N", 0.0, 0.8333, 0.2402], ["N", 1.0, 0.3333, 0.2402], ["H", 0.3333, 1.0, 0.2624], ["H", 0.1667, 0.1667, 0.2624], ["H", 0.3333, 0.5, 0.2624], ["H", 0.5, 0.8333, 0.2624], ["H", 0.6667, 0.6667, 0.2624], ["H", 0.6667, 0.1667, 0.2624], ["H", 0.8333, 0.5, 0.2624], ["H", 0.0, 0.8333, 0.2624], ["H", 1.0, 0.3333, 0.2624], ["O", 0.0055, 0.6603, 0.8041], ["O", 0.0154, 0.0795, 0.8659], ["O", 0.1631, 0.8774, 0.7546], ["Al", 0.5556, 0.2711, 0.786], ["Al", 0.0605, 0.3564, 0.82], ["O", 0.5303, 0.5146, 0.9627], ["O", 0.6106, 0.5781, 0.7449], ["O", 0.0512, 0.5763, 0.7476], ["O", 0.2708, 0.7597, 0.7061], ["N", 0.5438, 0.7816, 0.9], ["Ti", 0.84, 0.0352, 0.9421], ["Al", 0.5237, 0.3539, 0.6757], ["O", 0.8267, 0.7298, 0.6497], ["O", 0.4517, 0.9332, 0.6552], ["Ti", 0.0017, 0.2928, 0.6734], ["Al", 0.7608, 0.6279, 0.7184], ["Al", 0.4909, 0.975, 0.8205], ["O", 0.6447, 0.8243, 0.764], ["Ti", 0.2035, 0.1791, 0.6708], ["O", 0.0758, 0.9482, 0.8328], ["O", 0.519, 0.993, 0.8582], ["O", 0.9108, 0.6299, 0.6933], ["O", 0.3756, 0.6576, 0.9574], ["O", 0.9793, 0.4586, 0.6502], ["Ti", 0.8878, 0.8841, 0.8425], ["Ti", 0.7925, 0.5706, 0.8758], ["Al", 0.1737, 0.726, 0.8929], ["N", 0.7757, 0.773, 0.8072], ["O", 0.4083, 0.514, 0.8028], ["O", 0.5652, 0.8666, 0.7119], ["Ti", 0.6954, 0.8816, 0.8002], ["Ti", 0.0426, 0.7432, 0.7316], ["Ti", 0.2002, 0.1237, 0.8687], ["O", 0.7131, 0.2556, 0.7568], ["Al", 0.9947, 0.8084, 0.6697], ["Al", 0.7237, 0.6303, 0.7769], ["O", 0.4317, 0.9483, 0.9617], ["Al", 0.437, 0.0394, 0.8872], ["O", 0.1578, 0.7377, 0.8545], ["O", 0.0464, 0.3176, 0.7485], ["O", 0.4739, 0.6251, 0.6951], ["Al", 0.4428, 0.5069, 0.7269], ["O", 0.2025, 0.1317, 0.9074], ["O", 0.8731, 0.1714, 0.6498], ["Al", 0.5919, 0.9428, 0.6763], ["O", 0.3353, 0.5875, 0.7421], ["O", 0.8358, 0.0894, 0.7896], ["Al", 0.3034, 0.1809, 0.7393], ["O", 0.8708, 0.3629, 0.6998], ["O", 0.6526, 0.3395, 0.9582], ["O", 0.5049, 0.2172, 0.8993], ["O", 0.644, 0.5263, 0.6904], ["O", 0.7002, 0.4579, 0.7881], ["O", 0.0443, 0.1699, 0.6942], ["O", 0.0133, 0.3139, 0.8563], ["Al", 0.9991, 0.1545, 0.7665], ["O", 0.0071, 0.6574, 0.9078], ["O", 0.4309, 0.3046, 0.8067], ["O", 0.8905, 0.5138, 0.8562], ["Al", 0.0396, 0.0379, 0.7191], ["Al", 0.97, 0.1946, 0.8839], ["O", 0.2783, 0.1103, 0.9599], ["Al", 0.9929, 0.6555, 0.9453], ["O", 0.1281, 0.1113, 0.7538], ["Al", 0.7169, 0.8837, 0.7296], ["O", 0.1655, 0.4644, 0.695], ["O", 0.7496, 0.778, 0.705], ["O", 0.7008, 0.8944, 0.9604], ["Al", 0.8581, 0.4727, 0.6727], ["O", 0.8181, 0.042, 0.9018], ["Al", 0.2782, 0.7827, 0.6681], ["N", 0.9243, 0.3829, 0.8013], ["O", 0.0049, 0.4961, 0.958], ["O", 0.2981, 0.0266, 0.8628], ["O", 0.4195, 0.5767, 0.8527], ["O", 0.3122, 0.6504, 0.6505], ["O", 0.6041, 0.1461, 0.8052], ["O", 0.0407, 0.2549, 0.9206], ["Al", 0.0399, 0.5793, 0.8335], ["O", 0.3568, 0.3538, 0.7503], ["O", 0.6862, 0.3825, 0.6534], ["Ti", 0.6437, 0.9437, 0.8806], ["Al", 0.9482, 0.3374, 0.937], ["Ti", 0.9069, 0.5223, 0.7793], ["Al", 0.3277, 0.9559, 0.7697], ["Al", 0.7774, 0.2151, 0.789], ["N", 0.6772, 0.4736, 0.9093], ["O", 0.4096, 0.4743, 0.9094], ["O", 0.133, 0.2718, 0.7984], ["O", 0.6861, 0.1034, 0.693], ["O", 0.4972, 0.5297, 0.6473], ["N", 0.8419, 0.6535, 0.9604], ["Ti", 0.4352, 0.8307, 0.9263], ["Al", 0.668, 0.3027, 0.9195], ["O", 0.8506, 0.1887, 0.9618], ["O", 0.4214, 0.8801, 0.7599], ["N", 0.3053, 0.8914, 0.9111], ["O", 0.8862, 0.02, 0.7376], ["O", 0.8476, 0.7562, 0.8696], ["Ti", 0.6959, 0.2371, 0.7154], ["Al", 0.4995, 0.3819, 0.8895], ["O", 0.2343, 0.1086, 0.7053], ["O", 0.0028, 0.0462, 0.959], ["O", 0.497, 0.8154, 0.8148], ["O", 0.0166, 0.8751, 0.7064], ["Al", 0.4584, 0.4409, 0.835], ["Al", 0.3806, 0.5031, 0.9463], ["Al", 0.3701, 0.6326, 0.8208], ["O", 0.0709, 0.0108, 0.6515], ["O", 0.5573, 0.2678, 0.7056], ["Al", 0.4019, 0.7752, 0.7307], ["O", 0.4102, 0.1415, 0.7623], ["O", 0.2728, 0.6433, 0.9017], ["O", 0.3703, 0.3731, 0.6934], ["Al", 0.4024, 0.6084, 0.8885], ["O", 0.3228, 0.9377, 0.8089], ["O", 0.1413, 0.8082, 0.9617], ["Al", 0.3122, 0.3461, 0.7871], ["Al", 0.6802, 0.5166, 0.9473], ["Ti", 0.6408, 0.6798, 0.6715], ["O", 0.1836, 0.5474, 0.823], ["Ti", 0.1404, 0.4853, 0.7337], ["Al", 0.1971, 0.8944, 0.8362], ["O", 0.8211, 0.3051, 0.9119], ["O", 0.3786, 0.2218, 0.6515], ["O", 0.347, 0.3066, 0.8625], ["O", 0.6056, 0.4794, 0.8571], ["O", 0.2372, 0.3438, 0.961], ["Al", 0.163, 0.179, 0.941], ["Ti", 0.3205, 0.4989, 0.6701], ["N", 0.8727, 0.664, 0.7518], ["N", 0.1348, 0.793, 0.6525], ["Al", 0.2861, 0.9603, 0.9463], ["N", 0.1744, 0.3287, 0.6506], ["O", 0.5713, 0.0175, 0.9107], ["O", 0.7473, 0.943, 0.8453], ["O", 0.6493, 0.8466, 0.6534]]}, "structure_after_r2scan": {"lattice_angstrom": [[9.567, 5.524, 0.0], [-9.567, 5.524, 0.0], [0.0, 0.0, 45.914]], "sites_fractional": [["Ga", 0.0021, 0.5012, 0.6113], ["Ga", 0.1586, 0.8287, 0.6128], ["Ga", 0.0078, 0.0045, 0.6119], ["Ga", 0.1649, 0.3321, 0.6097], ["Ga", 0.3296, 0.6645, 0.6092], ["Ga", 0.3399, 0.1722, 0.6115], ["Ga", 0.498, 0.503, 0.6075], ["Ga", 0.6658, 0.8375, 0.6116], ["Ga", 0.4887, 0.9909, 0.614], ["Ga", 0.6713, 0.34, 0.6132], ["Ga", 0.8326, 0.6748, 0.6109], ["Ga", 0.8364, 0.1689, 0.6102], ["N", 0.1654, 0.6667, 0.5962], ["N", 0.3308, 0.0001, 0.5987], ["N", 0.172, 0.1687, 0.5966], ["N", 0.3299, 0.4996, 0.5954], ["N", 0.4985, 0.8337, 0.5973], ["N", 0.5055, 0.3378, 0.597], ["N", 0.6659, 0.672, 0.5965], ["N", 0.8361, 0.9996, 0.5979], ["N", 0.6615, 0.164, 0.6003], ["N", 0.8349, 0.5063, 0.598], ["N", 0.999, 0.8364, 0.5964], ["N", 0.0001, 0.3345, 0.5957], ["Ga", 0.1659, 0.6666, 0.5545], ["Ga", 0.3328, 0.9995, 0.5556], ["Ga", 0.1673, 0.1666, 0.5545], ["Ga", 0.3321, 0.4998, 0.5536], ["Ga", 0.5001, 0.8338, 0.5548], ["Ga", 0.5009, 0.3333, 0.5546], ["Ga", 0.6676, 0.6683, 0.5543], ["Ga", 0.8343, 0.9995, 0.5551], ["Ga", 0.6651, 0.1659, 0.5559], ["Ga", 0.8338, 0.5011, 0.5553], ["Ga", 0.0003, 0.8339, 0.5547], ["Ga", 0.0004, 0.3341, 0.5541], ["N", 0.0, 0.5, 0.5406], ["N", 0.1667, 0.8333, 0.5406], ["N", 0.0, 0.0, 0.5406], ["N", 0.1667, 0.3333, 0.5406], ["N", 0.3333, 0.6667, 0.5406], ["N", 0.3333, 0.1667, 0.5406], ["N", 0.5, 0.5, 0.5406], ["N", 0.6667, 0.8333, 0.5406], ["N", 0.5, 0.0, 0.5406], ["N", 0.6667, 0.3333, 0.5406], ["N", 0.8333, 0.6667, 0.5406], ["N", 0.8333, 0.1667, 0.5406], ["Ga", 0.0, 0.5, 0.498], ["Ga", 0.1667, 0.8333, 0.498], ["Ga", 0.0, 0.0, 0.498], ["Ga", 0.1667, 0.3333, 0.498], ["Ga", 0.3333, 0.6667, 0.498], ["Ga", 0.3333, 0.1667, 0.498], ["Ga", 0.5, 0.5, 0.498], ["Ga", 0.6667, 0.8333, 0.498], ["Ga", 0.5, 0.0, 0.498], ["Ga", 0.6667, 0.3333, 0.498], ["Ga", 0.8333, 0.6667, 0.498], ["Ga", 0.8333, 0.1667, 0.498], ["N", 0.1667, 0.6667, 0.484], ["N", 0.3333, 1.0, 0.484], ["N", 0.1667, 0.1667, 0.484], ["N", 0.3333, 0.5, 0.484], ["N", 0.5, 0.8333, 0.484], ["N", 0.5, 0.3333, 0.484], ["N", 0.6667, 0.6667, 0.484], ["N", 0.8333, 1.0, 0.484], ["N", 0.6667, 0.1667, 0.484], ["N", 0.8333, 0.5, 0.484], ["N", 0.0, 0.8333, 0.484], ["N", 1.0, 0.3333, 0.484], ["Ga", 0.1667, 0.6667, 0.4414], ["Ga", 0.3333, 1.0, 0.4414], ["Ga", 0.1667, 0.1667, 0.4414], ["Ga", 0.3333, 0.5, 0.4414], ["Ga", 0.5, 0.8333, 0.4414], ["Ga", 0.5, 0.3333, 0.4414], ["Ga", 0.6667, 0.6667, 0.4414], ["Ga", 0.8333, 1.0, 0.4414], ["Ga", 0.6667, 0.1667, 0.4414], ["Ga", 0.8333, 0.5, 0.4414], ["Ga", 0.0, 0.8333, 0.4414], ["Ga", 1.0, 0.3333, 0.4414], ["N", 0.0, 0.5, 0.4275], ["N", 0.1667, 0.8333, 0.4275], ["N", 0.0, 0.0, 0.4275], ["N", 0.1667, 0.3333, 0.4275], ["N", 0.3333, 0.6667, 0.4275], ["N", 0.3333, 0.1667, 0.4275], ["N", 0.5, 0.5, 0.4275], ["N", 0.6667, 0.8333, 0.4275], ["N", 0.5, 0.0, 0.4275], ["N", 0.6667, 0.3333, 0.4275], ["N", 0.8333, 0.6667, 0.4275], ["N", 0.8333, 0.1667, 0.4275], ["Ga", 0.0, 0.5, 0.3848], ["Ga", 0.1667, 0.8333, 0.3848], ["Ga", 0.0, 0.0, 0.3848], ["Ga", 0.1667, 0.3333, 0.3848], ["Ga", 0.3333, 0.6667, 0.3848], ["Ga", 0.3333, 0.1667, 0.3848], ["Ga", 0.5, 0.5, 0.3848], ["Ga", 0.6667, 0.8333, 0.3848], ["Ga", 0.5, 0.0, 0.3848], ["Ga", 0.6667, 0.3333, 0.3848], ["Ga", 0.8333, 0.6667, 0.3848], ["Ga", 0.8333, 0.1667, 0.3848], ["N", 0.1667, 0.6667, 0.3709], ["N", 0.3333, 1.0, 0.3709], ["N", 0.1667, 0.1667, 0.3709], ["N", 0.3333, 0.5, 0.3709], ["N", 0.5, 0.8333, 0.3709], ["N", 0.5, 0.3333, 0.3709], ["N", 0.6667, 0.6667, 0.3709], ["N", 0.8333, 1.0, 0.3709], ["N", 0.6667, 0.1667, 0.3709], ["N", 0.8333, 0.5, 0.3709], ["N", 0.0, 0.8333, 0.3709], ["N", 1.0, 0.3333, 0.3709], ["H", 0.3333, 1.0, 0.3487], ["H", 0.1667, 0.1667, 0.3487], ["H", 0.3333, 0.5, 0.3487], ["H", 0.5, 0.8333, 0.3487], ["H", 0.6667, 0.6667, 0.3487], ["H", 0.6667, 0.1667, 0.3487], ["H", 0.8333, 0.5, 0.3487], ["H", 0.0, 0.8333, 0.3487], ["H", 1.0, 0.3333, 0.3487], ["Ga", 0.9989, 0.496, 0.9995], ["Ga", 0.1609, 0.8273, 0.0019], ["Ga", 0.9997, 0.0011, 0.0003], ["Ga", 0.1748, 0.335, 0.0013], ["Ga", 0.3385, 0.6676, 0.9977], ["Ga", 0.3283, 0.16, 0.9999], ["Ga", 0.5056, 0.501, 0.0031], ["Ga", 0.6691, 0.8359, 0.9997], ["Ga", 0.4922, 0.9923, 0.9992], ["Ga", 0.6645, 0.3295, 0.9983], ["Ga", 0.8347, 0.6666, 0.9996], ["Ga", 0.8329, 0.1671, 0.0023], ["N", 0.1686, 0.6622, 0.013], ["N", 0.3294, 0.9957, 0.0146], ["N", 0.1661, 0.1657, 0.0145], ["N", 0.3374, 0.5029, 0.0144], ["N", 0.501, 0.832, 0.0135], ["N", 0.4971, 0.3275, 0.0137], ["N", 0.6701, 0.6712, 0.0146], ["N", 0.8347, 0.0013, 0.0146], ["N", 0.6612, 0.1617, 0.0127], ["N", 0.8321, 0.4933, 0.0142], ["N", 0.9988, 0.8356, 0.0145], ["N", 0.005, 0.3333, 0.0135], ["Ga", 0.1674, 0.6656, 0.0561], ["Ga", 0.3331, 0.9997, 0.0567], ["Ga", 0.1666, 0.1662, 0.0568], ["Ga", 0.3339, 0.5012, 0.0568], ["Ga", 0.5, 0.833, 0.0561], ["Ga", 0.4997, 0.3318, 0.0564], ["Ga", 0.6681, 0.6684, 0.0567], ["Ga", 0.8335, 0.9996, 0.0569], ["Ga", 0.6649, 0.1662, 0.0561], ["Ga", 0.833, 0.4988, 0.0562], ["Ga", 0.9994, 0.8337, 0.0567], ["Ga", 0.0012, 0.3342, 0.0566], ["N", 0.0, 0.5, 0.0705], ["N", 0.1667, 0.8333, 0.0705], ["N", 0.0, 0.0, 0.0705], ["N", 0.1667, 0.3333, 0.0705], ["N", 0.3333, 0.6667, 0.0705], ["N", 0.3333, 0.1667, 0.0705], ["N", 0.5, 0.5, 0.0705], ["N", 0.6667, 0.8333, 0.0705], ["N", 0.5, 0.0, 0.0705], ["N", 0.6667, 0.3333, 0.0705], ["N", 0.8333, 0.6667, 0.0705], ["N", 0.8333, 0.1667, 0.0705], ["Ga", 0.0, 0.5, 0.1131], ["Ga", 0.1667, 0.8333, 0.1131], ["Ga", 0.0, 0.0, 0.1131], ["Ga", 0.1667, 0.3333, 0.1131], ["Ga", 0.3333, 0.6667, 0.1131], ["Ga", 0.3333, 0.1667, 0.1131], ["Ga", 0.5, 0.5, 0.1131], ["Ga", 0.6667, 0.8333, 0.1131], ["Ga", 0.5, 0.0, 0.1131], ["Ga", 0.6667, 0.3333, 0.1131], ["Ga", 0.8333, 0.6667, 0.1131], ["Ga", 0.8333, 0.1667, 0.1131], ["N", 0.1667, 0.6667, 0.1271], ["N", 0.3333, 1.0, 0.1271], ["N", 0.1667, 0.1667, 0.1271], ["N", 0.3333, 0.5, 0.1271], ["N", 0.5, 0.8333, 0.1271], ["N", 0.5, 0.3333, 0.1271], ["N", 0.6667, 0.6667, 0.1271], ["N", 0.8333, 1.0, 0.1271], ["N", 0.6667, 0.1667, 0.1271], ["N", 0.8333, 0.5, 0.1271], ["N", 0.0, 0.8333, 0.1271], ["N", 1.0, 0.3333, 0.1271], ["Ga", 0.1667, 0.6667, 0.1697], ["Ga", 0.3333, 1.0, 0.1697], ["Ga", 0.1667, 0.1667, 0.1697], ["Ga", 0.3333, 0.5, 0.1697], ["Ga", 0.5, 0.8333, 0.1697], ["Ga", 0.5, 0.3333, 0.1697], ["Ga", 0.6667, 0.6667, 0.1697], ["Ga", 0.8333, 1.0, 0.1697], ["Ga", 0.6667, 0.1667, 0.1697], ["Ga", 0.8333, 0.5, 0.1697], ["Ga", 0.0, 0.8333, 0.1697], ["Ga", 1.0, 0.3333, 0.1697], ["N", 0.0, 0.5, 0.1836], ["N", 0.1667, 0.8333, 0.1836], ["N", 0.0, 0.0, 0.1836], ["N", 0.1667, 0.3333, 0.1836], ["N", 0.3333, 0.6667, 0.1836], ["N", 0.3333, 0.1667, 0.1836], ["N", 0.5, 0.5, 0.1836], ["N", 0.6667, 0.8333, 0.1836], ["N", 0.5, 0.0, 0.1836], ["N", 0.6667, 0.3333, 0.1836], ["N", 0.8333, 0.6667, 0.1836], ["N", 0.8333, 0.1667, 0.1836], ["Ga", 0.0, 0.5, 0.2263], ["Ga", 0.1667, 0.8333, 0.2263], ["Ga", 0.0, 0.0, 0.2263], ["Ga", 0.1667, 0.3333, 0.2263], ["Ga", 0.3333, 0.6667, 0.2263], ["Ga", 0.3333, 0.1667, 0.2263], ["Ga", 0.5, 0.5, 0.2263], ["Ga", 0.6667, 0.8333, 0.2263], ["Ga", 0.5, 0.0, 0.2263], ["Ga", 0.6667, 0.3333, 0.2263], ["Ga", 0.8333, 0.6667, 0.2263], ["Ga", 0.8333, 0.1667, 0.2263], ["N", 0.1667, 0.6667, 0.2402], ["N", 0.3333, 1.0, 0.2402], ["N", 0.1667, 0.1667, 0.2402], ["N", 0.3333, 0.5, 0.2402], ["N", 0.5, 0.8333, 0.2402], ["N", 0.5, 0.3333, 0.2402], ["N", 0.6667, 0.6667, 0.2402], ["N", 0.8333, 1.0, 0.2402], ["N", 0.6667, 0.1667, 0.2402], ["N", 0.8333, 0.5, 0.2402], ["N", 0.0, 0.8333, 0.2402], ["N", 1.0, 0.3333, 0.2402], ["H", 0.3333, 1.0, 0.2624], ["H", 0.1667, 0.1667, 0.2624], ["H", 0.3333, 0.5, 0.2624], ["H", 0.5, 0.8333, 0.2624], ["H", 0.6667, 0.6667, 0.2624], ["H", 0.6667, 0.1667, 0.2624], ["H", 0.8333, 0.5, 0.2624], ["H", 0.0, 0.8333, 0.2624], ["H", 1.0, 0.3333, 0.2624], ["O", 0.9915, 0.6454, 0.8039], ["O", 0.015, 0.0721, 0.8669], ["O", 0.1498, 0.865, 0.7523], ["Al", 0.5268, 0.2564, 0.7889], ["Al", 0.039, 0.3432, 0.8203], ["O", 0.5231, 0.511, 0.9627], ["O", 0.5905, 0.5555, 0.7444], ["O", 0.0322, 0.5625, 0.7478], ["O", 0.2619, 0.7497, 0.7052], ["N", 0.5362, 0.7795, 0.8995], ["Ti", 0.8343, 0.0322, 0.9417], ["Al", 0.5197, 0.3388, 0.6761], ["O", 0.8235, 0.7265, 0.6503], ["O", 0.4418, 0.9248, 0.6544], ["Ti", 0.9953, 0.2857, 0.6737], ["Al", 0.7421, 0.6069, 0.7186], ["Al", 0.4722, 0.9638, 0.8196], ["O", 0.6294, 0.8064, 0.7633], ["Ti", 0.2065, 0.1871, 0.6727], ["O", 0.0418, 0.9177, 0.828], ["O", 0.5041, 0.9853, 0.8572], ["O", 0.8868, 0.5999, 0.6976], ["O", 0.3697, 0.6552, 0.9575], ["O", 0.9771, 0.4576, 0.65], ["Ti", 0.8655, 0.8615, 0.8406], ["Ti", 0.7765, 0.5604, 0.8749], ["Al", 0.165, 0.7242, 0.8928], ["N", 0.7437, 0.7464, 0.8079], ["O", 0.3883, 0.5041, 0.8029], ["O", 0.5526, 0.8576, 0.7116], ["Ti", 0.6729, 0.8638, 0.7994], ["Ti", 0.0186, 0.7262, 0.7313], ["Ti", 0.1964, 0.1256, 0.8713], ["O", 0.7148, 0.2228, 0.753], ["Al", 0.0006, 0.833, 0.6668], ["Al", 0.7007, 0.6092, 0.7767], ["O", 0.4267, 0.9482, 0.9612], ["Al", 0.4247, 0.035, 0.8858], ["O", 0.1457, 0.7348, 0.8544], ["O", 0.0359, 0.3045, 0.748], ["O", 0.4579, 0.612, 0.696], ["Al", 0.4231, 0.4911, 0.7271], ["O", 0.2047, 0.135, 0.9097], ["O", 0.8733, 0.1691, 0.6487], ["Al", 0.5782, 0.9279, 0.6756], ["O", 0.3185, 0.5756, 0.7424], ["O", 0.8166, 0.0695, 0.7897], ["Al", 0.2815, 0.1645, 0.7414], ["O", 0.8724, 0.3477, 0.6983], ["O", 0.6439, 0.3356, 0.9581], ["O", 0.4946, 0.2124, 0.898], ["O", 0.6289, 0.515, 0.6889], ["O", 0.6776, 0.4342, 0.7868], ["O", 0.0382, 0.1629, 0.6942], ["O", 0.9931, 0.2979, 0.8563], ["Al", 0.9799, 0.1401, 0.7664], ["O", 0.0007, 0.6517, 0.9081], ["O", 0.4073, 0.2942, 0.8083], ["O", 0.8778, 0.5039, 0.8563], ["Al", 0.0264, 0.0261, 0.719], ["Al", 0.9614, 0.1833, 0.8839], ["O", 0.2724, 0.1074, 0.961], ["Al", 0.9872, 0.6512, 0.9452], ["O", 0.1069, 0.0932, 0.755], ["Al", 0.7028, 0.8719, 0.7291], ["O", 0.158, 0.4567, 0.695], ["O", 0.7323, 0.761, 0.7057], ["O", 0.6965, 0.8904, 0.9602], ["Al", 0.8545, 0.4635, 0.6731], ["O", 0.8092, 0.0347, 0.9016], ["Al", 0.2673, 0.7767, 0.6678], ["N", 0.9038, 0.3654, 0.8005], ["O", 0.9984, 0.4915, 0.958], ["O", 0.2792, 0.0197, 0.8616], ["O", 0.4065, 0.5728, 0.8527], ["O", 0.3023, 0.6461, 0.6498], ["O", 0.5853, 0.1352, 0.8041], ["O", 0.0293, 0.2471, 0.9207], ["Al", 0.0287, 0.5752, 0.8343], ["O", 0.3346, 0.339, 0.751], ["O", 0.6831, 0.3748, 0.6534], ["Ti", 0.6346, 0.94, 0.8794], ["Al", 0.9382, 0.3329, 0.9366], ["Ti", 0.8915, 0.5068, 0.7796], ["Al", 0.3105, 0.9411, 0.7688], ["Al", 0.7588, 0.1965, 0.7879], ["N", 0.6646, 0.468, 0.9092], ["O", 0.4013, 0.474, 0.9097], ["O", 0.1123, 0.2598, 0.7989], ["O", 0.6832, 0.091, 0.6896], ["O", 0.4881, 0.5342, 0.6467], ["N", 0.8356, 0.6487, 0.9602], ["Ti", 0.4294, 0.8323, 0.9255], ["Al", 0.6561, 0.2976, 0.9191], ["O", 0.8438, 0.1847, 0.9618], ["O", 0.4073, 0.8678, 0.7597], ["N", 0.2961, 0.8914, 0.9105], ["O", 0.8706, 0.0097, 0.7364], ["O", 0.8349, 0.7452, 0.8702], ["Ti", 0.6949, 0.2207, 0.7135], ["Al", 0.4889, 0.3789, 0.8896], ["O", 0.2209, 0.0985, 0.7067], ["O", 0.997, 0.0434, 0.9594], ["O", 0.4781, 0.804, 0.8144], ["O", 0.999, 0.8629, 0.705], ["Al", 0.4419, 0.4362, 0.8354], ["Al", 0.3743, 0.5017, 0.9464], ["Al", 0.3507, 0.6225, 0.821], ["O", 0.0656, 0.0108, 0.651], ["O", 0.5583, 0.2586, 0.7054], ["Al", 0.3883, 0.7627, 0.7304], ["O", 0.3931, 0.1297, 0.7635], ["O", 0.2668, 0.6451, 0.9016], ["O", 0.36, 0.3599, 0.6931], ["Al", 0.3933, 0.6062, 0.8885], ["O", 0.3043, 0.9266, 0.8082], ["O", 0.136, 0.8054, 0.9616], ["Al", 0.2898, 0.3357, 0.7877], ["Al", 0.6727, 0.513, 0.947], ["Ti", 0.6379, 0.6722, 0.6709], ["O", 0.1643, 0.5346, 0.8239], ["Ti", 0.1238, 0.4731, 0.7335], ["Al", 0.1765, 0.8866, 0.8349], ["O", 0.8096, 0.3009, 0.9123], ["O", 0.3748, 0.215, 0.6516], ["O", 0.3361, 0.307, 0.8638], ["O", 0.592, 0.4726, 0.8566], ["O", 0.2301, 0.3429, 0.9613], ["Al", 0.1573, 0.1773, 0.9423], ["Ti", 0.3147, 0.5014, 0.6698], ["N", 0.8542, 0.6542, 0.7527], ["N", 0.1253, 0.7884, 0.6521], ["Al", 0.2796, 0.9591, 0.9461], ["N", 0.172, 0.3251, 0.6508], ["O", 0.5614, 0.0139, 0.9096], ["O", 0.7343, 0.9315, 0.8452], ["O", 0.6414, 0.8378, 0.6531]]}, "definitions": "The barrier for holes is the channel's valence edge less the insulator's, and that for electrons is the insulator's conduction edge less the channel's. By our own rule, the glass's valence edge passes over one filled level for every 20 anions, which in oxides usually puts it 0.2 to 0.7 eV under the highest, and with nitrogen can put it further. Its conduction edge passes over up to as many empty levels that are spread over fewer than ten atoms.", "run_times": ["r²SCAN and HSE06 on the channel's crystal (4 atoms): 11 s on 16 vCPUs (Intel Xeon).", "melt, quench and vibrations of the glass with PET-MAD, 6 runs (121 atoms): 2,040 to 2,513 s each on 4 vCPUs (AMD EPYC).", "r²SCAN relaxation of the glass in the DFT code, 6 runs (121 atoms): 172 to 491 s each on 16 vCPUs (AMD EPYC, Intel Xeon).", "levels of the glass in the DFT code, once with HSE06 and twice with dielectric-dependent PBE0, 6 runs (121 atoms): 249 to 931 s each on 16 vCPUs (AMD EPYC, Intel Xeon).", "melt and quench of the insulator on the channel with PET-MAD, 10 runs (305 atoms): 1,387 to 2,086 s each on 16 vCPUs (AMD EPYC, Intel Xeon).", "r²SCAN relaxation of the stack in the DFT code, 10 runs (395 atoms): 350 to 659 s each on 16 vCPUs (AMD EPYC, Intel Xeon)."]}